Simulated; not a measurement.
{"formula": "Ag6NiF12", "space_group": "R-3", "property": "plasma frequency and Fermi velocity", "method": {"name": "r²SCAN+U (U = 2.4 eV on Ni)", "program": "The DFT code and BoltzTraP2 26.3.1", "known_error": "In our tests on 28 metals, its plasma frequencies missed the measured ones by 13% in the median and were mostly too high, most of all in the magnets Fe and FeSn, at 1.7 and 2.6 times the measured."}, "notes": ["BoltzTraP2 interpolated the bands from 426 irreducible k-points. The sums over the Fermi surface are at 300 K, without spin–orbit coupling. The plasma frequency is Drude's, unscreened. All electrons are taken to have one mean free path λ, which isn't calculated. Correlations that make electrons heavier are left out.", "These figures depend on the U, and this method can leave a real Mott insulator metallic.", "These are the figures of the magnetic order that is given, and can change much with that order.", "The remaining notes are on the crystal's structure and ground state.", "r²SCAN+U can choose the wrong magnetic order, or give one to a crystal that really has none."], "caution": "The crystal's structure or ground state is in some doubt; see the notes after the results.", "structure": {"cell": {"a": 10.104, "c": 9.097}, "sites": [["Ag", "18f", 0.0541, 0.2556, 0.657], ["Ni", "3a", 0, 0, 0], ["F", "18f", 0.0453, 0.1822, 0.8823], ["F", "18f", 0.0207, 0.2393, 0.4096]], "relaxed_in": "r²SCAN+U (U = 2.4 eV on Ni)", "starting_structure": "a calculated one from the Alexandria database"}, "values": {"plasma_frequency_eV": 0.84, "rms_fermi_velocity_1e5_m_per_s": 1.04, "resistivity_times_mean_free_path_1e-16_ohm_m2": 77.6, "lowest_plasma_frequency_eV": 0.71, "highest_plasma_frequency_eV": 1.06, "resistivity_times_mean_free_path_along_best_axis_1e-16_ohm_m2": 50.6, "resistivity_times_mean_free_path_along_worst_axis_1e-16_ohm_m2": 106, "spin_polarisation_of_current_percent": -100}, "ground_state": {"method": "r²SCAN+U", "program": "dft", "energy_above_hull_meV_per_atom": 14, "magnetic_order": "ferrimagnetic"}, "notes_on_the_results": {"notes": ["The plasma frequency is 0.71 eV in the ab plane and 1.06 along c, with a root mean square of 0.84.", "The resistivity times λ is 106 × 10⁻¹⁶ Ω m² in the ab plane and 50.6 along c, with a harmonic mean of 77.6.", "The mean plasma frequency is 0.00 eV for the majority spin and 0.84 eV for the minority spin, which add in squares. In these sums the two spins have 0.00 and 0.35 states per eV and atom. With one relaxation time, the current's spin polarisation is 100%, in favour of the minority spin.", "The remaining notes are on the crystal's structure and ground state.", "The crystal comes out as a metal with its U, which suits insulators: a U favours moments, and an order of charges or orbitals that would open a gap can be missed."]}, "run_times": {"this_property": ["r²SCAN+U single point with band energies, 6 runs (19 atoms, 325 k-points, spin-polarised): from 39 s (bands at 172 k-points) to 72 s (bands at 320 k-points) on 16 vCPUs (AMD EPYC), summing to 5.4 min.", "BoltzTraP2, band interpolation and Boltzmann transport, 3 runs (19 atoms, 6 bands): from 3 s (60 irreducible k-points) to 4 s (426 irreducible k-points) on 4 vCPUs (AMD EPYC), summing to 10 s.", "Together these used 87 vCPU-minutes."]}}